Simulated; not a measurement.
{"formula": "HgPu2Br6", "space_group": "C2/m", "property": "effective masses", "method": {"name": "r²SCAN+rVV10 without spin–orbit coupling or phonons, as the bare bands' conductivity masses, averaged over each edge's carriers at 300 K", "program": "The DFT code and BoltzTraP2 26.3.1"}, "notes": ["A carrier's mass is the harmonic mean over directions.", "The distance to the next band is the least at one k-point, among the states within 0.1 eV of the edge.", "The moments are held in their order, which a real crystal may have lost at 300 K. Another order, even of nearly the same energy, can halve or double a heavy mass.", "Values are capped at 50 mₑ. A heavier mass is only rough, and the interpolation's noise can make it far too light.", "In reality an actinide's 5f bands are much changed by spin–orbit coupling and by correlation, which are left out, so the figures for any edge that is made of them are only a rough guide.", "The remaining notes are on the crystal's structure and ground state.", "A partly filled 5f shell has several states in r²SCAN, and a calculation can end in one that is up to 0.1 eV per atom above the lowest, with another gap and another ranking of the magnetic orders. An order of the 5f electrons can distort a crystal far more here than it really does: in our tests it strained a cubic one by 3.5%.", "r²SCAN puts the filled 5f levels of plutonium too high and the empty ones too low, so the real gap may be much wider than r²SCAN's, as it was by 1.5 to 2 eV in our tests of three dioxides.", "r²SCAN+rVV10 can choose the wrong magnetic order, or give one to a crystal that really has none."], "caution": "Some of these results are doubtful; see the notes after them.", "structure": {"cell": {"a": 7.301, "b": 13.647, "c": 7.06, "beta": 96.31}, "sites": [["Hg", "2a", 0, 0, 0], ["Pu", "4h", 0, 0.3394, 0.5], ["Br", "4i", 0.3816, 0, 0.7225], ["Br", "8j", 0.1668, 0.2047, 0.2566]], "relaxed_in": "r²SCAN+rVV10", "starting_structure": "a calculated one from the Alexandria database"}, "values": {"electron_mass_mₑ": "over 50", "electron_masses_by_direction_mₑ": {"at 3° from a": "over 50", "along b": "over 50", "at 3° from the normal to the ab plane": "over 50"}, "electron_density_of_states_mass_mₑ": 20, "effective_density_of_conduction_states_at_300_K_per_cm3": 2.3e+21, "distance_to_the_next_conduction_band_of_its_spin_eV": 0.04, "hole_mass_mₑ": 3.9, "hole_masses_by_direction_mₑ": {"along c": 2.7, "along b": 4.5, "normal to the bc plane": 5.4}, "hole_density_of_states_mass_mₑ": 2.8, "effective_density_of_valence_states_at_300_K_per_cm3": 1.2e+20, "distance_to_the_next_valence_band_of_its_spin_eV": 0.04}, "ground_state": {"method": "r²SCAN+rVV10", "program": "dft", "energy_above_hull_meV_per_atom": 123, "magnetic_order": "antiferromagnetic"}, "notes_on_the_results": {"notes": ["Electrons: 96 mₑ at 3° from a, 380 along b and 560 at 3° from the normal to the ab plane, with a harmonic mean of 200. Their density-of-states mass, with all bands and valleys, is 20.1 mₑ. At the edge's own wavevector, the next band of its spin lies 0.05 eV higher. Among the states within 0.1 eV of the edge, that vertical distance falls to about 0.04 eV.", "The gap of these bands, 0.85 eV, is well under HSE06's, 2.01, so their edges may be other states than the real ones, or have other shapes.", "The magnetic cell is twice as large as the crystal's primitive cell. That folds the bands, so the next band can be the same one, brought from another wavevector.", "The remaining notes are on the crystal's structure and ground state.", "The crystal's relaxation began in space group P-31m with 9 atoms in the primitive cell, and didn't keep that symmetry.", "The ground state's moments on plutonium are the spins alone, without the orbital moments that spin–orbit coupling brings. The real moments on plutonium, and their order, may be quite different, or they may vanish."], "on_the_method": {"known_error": "We have no test on magnets or on bands as narrow as its electrons' and holes', whose masses depend strongly on the functional, and whose real carriers often hop as small polarons."}}, "run_times": {"this_property": ["r²SCAN+rVV10 single point with band energies, 6 runs (18 atoms, 96 k-points, spin-polarised): from 69 s (bands at 1 k-point) to 9.5 min (bands at 320 k-points) on 16 vCPUs, summing to 27 min.", "BoltzTraP2, band interpolation and Boltzmann transport (18 atoms, 22 bands, 150 irreducible k-points): 7 s on 4 vCPUs (AMD EPYC).", "Together these used 7.1 vCPU-hours."]}}